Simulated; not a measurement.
{"formula": "Hg2ZnSe3", "space_group": "Cc", "property": "orbital make-up of the electronic states", "method": {"name": "r²SCAN+rVV10, with Löwdin's projections of the states", "program": "our DFT code", "known_error": "In our tests on 61 crystals, our DFT code and VASP agreed within 0.05 eV on a centre and 1 point on a share nine times in ten, but another choice of orbitals often changes a share by 10 to 60% of itself, and typically moves a centre by 0.1 eV, or by 0.3 for an early metal's d and 0.7 for a metal's p."}, "notes": ["Our DFT code projects the states on free atoms' orbitals, made orthogonal by Löwdin's method, and our own script averages over energy, so counts and shares are approximate.", "A shell's centre is the mean energy of the middle 80% of its filled states, over all its element's atoms, and its marks are the means around their 10% and 90% points. Its count includes its share of the bonds, so a formally empty shell has one too.", "In our tests against measurement (in arXiv:1505.05245 and arXiv:2007.11150), r²SCAN put the d states of Zn and Cd 1.6 to 3.2 eV too high.", "Energies are from the Fermi level, and states are counted down to −17 eV. A shell may have gaps between its marks, so its centre is a mean and needn't be a level. Weight in a distant band can pull a mark far out, and the centre too.", "Densities of states are of both spins, and are converged to about 5%, except beside narrow peaks and in dips. Those at the Fermi level are averaged over about 0.1 eV, so beside a steep edge they take in its tail.", "The rest of the states lies in shells that aren't named, such as most elements' outer s, or in no orbital, as between the atoms. Most metals' empty p shells aren't projected on, so their neighbours' counts and shares take in part of that weight.", "These states are calculated without spin–orbit coupling, which would split Hg 5d and Se 4p."], "caution": "The crystal's structure or ground state is in some doubt; see the notes after the results.", "structure": {"cell": {"a": 7.29, "b": 12.711, "c": 7.276, "beta": 109.05}, "sites": [["Hg", "4a", 0, 0.0847, 0], ["Hg", "4a", 0.0058, 0.2569, 0.5009], ["Zn", "4a", 0.0007, 0.4203, -0.0008], ["Se", "4a", 0.1147, 0.4287, 0.3566], ["Se", "4a", 0.1213, 0.2623, 0.8863], ["Se", "4a", 0.1468, 0.0852, 0.3861]], "relaxed_in": "r²SCAN+rVV10", "starting_structure": "a calculated one from the Alexandria database"}, "values": {"filled_shells": {"Hg 5d": {"electrons_per_atom": 10.0, "centre_eV": -6.63, "lower_mark_eV": -7.0, "upper_mark_eV": -5.3}, "Zn 3d": {"electrons_per_atom": 10.0, "centre_eV": -6.71, "lower_mark_eV": -7.0, "upper_mark_eV": -6.1}, "Se 4p": {"electrons_per_atom": 5.0, "centre_eV": -2.64, "lower_mark_eV": -6.2, "upper_mark_eV": -0.8}}, "states_at_the_fermi_level_per_eV_per_atom": 0.002, "mean_states_per_eV_per_atom_in_ranges_from_the_fermi_level": {"−1.5 to 0 eV": 0.55, "−0.3 to 0 eV": 0.11, "0 to 0.3 eV": 0.0, "0 to 1.5 eV": 0.013}, "shares_at_the_fermi_level_percent": {"Se 4p": 87, "Hg 5d": 9, "Zn 3d": 2, "the rest": 2}, "states_at_the_fermi_level_per_eV_per_atom_of_its_element": {"Hg 5d": 0.001, "Zn 3d": 0.0, "Se 4p": 0.004}}, "ground_state": {"method": "r²SCAN+rVV10", "program": "our DFT code", "energy_above_hull_meV_per_atom": 23, "magnetic_order": "none"}, "notes_on_the_results": {"notes": ["Within 1.5 eV of the Fermi level the density of states, per eV and atom and averaged over about 0.1 eV, is highest (0.91) at the lower end of that range. Unaveraged, it is under 0.002, as in a gap or a very light band, from about −0.02 to +0.48 eV.", "The remaining notes are on the crystal's structure and ground state.", "The ground state's bands, in r²SCAN+rVV10, touch or overlap only slightly, and that functional can close a real gap."]}, "run_times": {"this_property": ["Our DFT code, r²SCAN+rVV10 single point with density of states (12 atoms, 180 k-points, 1,210-point k-mesh for the density of states): 1.9 min on 16 vCPUs (AMD EPYC)."]}}